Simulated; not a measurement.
{"formula": "Mg4P6N12S", "space_group": "I-43m", "property": "pair of antisites", "of": {"defect": "N and S on each other's sites", "charge": 0}, "method": {"name": "r²SCAN supercell, relaxed in a fixed cell", "program": "dft", "known_error": "It wasn't checked against measurement; in our tests larger cells changed it by up to 0.52 eV, and may change it by more where the two atoms aren't neighbours or leave their sites."}, "notes": ["Two nearby atoms of unlike elements, from among N and S, were exchanged in a supercell of 92 atoms that repeats every 11.7 Å, and all atoms were relaxed in the fixed cell.", "Only the neutral defect was calculated, though in a crystal with a gap a charged one may cost less.", "The remaining notes are on the crystal's structure and ground state.", "The gap in r²SCAN is typically 20 to 30% too narrow, by our tests."], "structure": {"cell": {"a": 8.285}, "sites": [["Mg", "8c", 0.1713, 0.1713, 0.1713], ["P", "12d", 0.25, 0.5, 0], ["N", "24g", 0.1428, 0.1428, 0.4173], ["S", "2a", 0, 0, 0]], "relaxed_in": "r²SCAN", "starting_structure": "a measured one from the Crystallography Open Database"}, "values": {"energy_to_exchange_two_nearby_atoms_eV": 5.15}, "ground_state": {"method": "r²SCAN", "program": "dft", "energy_above_hull_meV_per_atom": 0, "magnetic_order": "none"}, "notes_on_the_results": {"notes": ["The cheapest pair is N–S (3.84 Å), whose exchange takes 5.15 eV.", "The mean distance to the atoms that were nearest to each site goes from 1.63 to 2.06 Å with S on N's site (2 P) and from 2.46 to 2.07 Å with N on S's site (4 Mg). The distances that shorten by 0.4 Å or more, to under 3.6 Å, are 1 Mg–N from 2.46 to 2.02 Å, 2 Mg–Mg from 4.01 to 3.19 Å, 1 Mg–N from 3.03 to 2.55 Å, 3 Mg–Mg from 4.01 to 3.44 Å and 1 Mg–Mg from 4.01 to 3.55 Å. One Mg atom moves by 0.8 Å.", "The crystal's gap in r²SCAN is 5.52 eV, and the swap leaves 6.0 electrons in it, about 0.6 eV above the valence band (from 0.4 to 0.8 eV in this cell), and 2.0 empty states in it, about 5.2 eV above the valence band. Further filled levels lie up to about 0.1 eV above the valence band.", "A learned potential (PET-OMat) gave DFT its first guesses, and found no other low minimum by pushing the atoms around this pair, leaving aside any in which it goes back. Also relaxed: N–S (4.24 Å), 0.36 eV higher. The relaxation kept any symmetry that the pair has, which may be all that stops its atoms from going back."]}, "run_times": {"this_property": ["The learned potential PET-OMat, relaxations of a supercell with an antisite pair (92 atoms, 2 defect positions): 66 s on 16 vCPUs (AMD EPYC).", "r²SCAN relaxation in a fixed cell, 3 runs (92 atoms, 2×2×2 k-mesh): from 24 s to 26 s (both of those: 5 steps) on 16 vCPUs (AMD EPYC), summing to 75 s.", "r²SCAN single point, 5 runs (92 atoms): from 25 s to 37 s (both of those: 2×2×2 k-mesh, spin-polarised) on 16 vCPUs (AMD EPYC), summing to 2.7 min.", "r²SCAN single point (23 atoms, 4×4×4 k-mesh): 10 s on 4 vCPUs (AMD EPYC).", "r²SCAN single point (23 atoms, 32 k-points): 11 s on 4 vCPUs (AMD EPYC).", "Together these used 82 vCPU-minutes.", "Its runs, timed or not, include those on the perfect crystal."]}}